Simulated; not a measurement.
{"formula": "Y2W3O12", "space_group": "Pbcn", "property": "orbital make-up of the electronic states", "method": {"name": "r²SCAN, with Löwdin's projections of the states", "program": "our DFT code", "known_error": "In our tests on 61 crystals, our DFT code and VASP agreed within 0.05 eV on a centre and 1 point on a share nine times in ten, but another choice of orbitals often changes a share by 10 to 60% of itself, and typically moves a centre by 0.1 eV, or by 0.3 for an early metal's d and 0.7 for a metal's p."}, "notes": ["Our DFT code projects the states on free atoms' orbitals, made orthogonal by Löwdin's method, and our own script averages over energy, so counts and shares are approximate.", "A shell's centre is the mean energy of the middle 80% of its filled states, over all its element's atoms, and its marks are the means around their 10% and 90% points. Its count includes its share of the bonds, so a formally empty shell has one too.", "What a shell has below the lowest energy that is counted, as in the 2s bands of N, O and F, is left out, so its count can be short.", "Energies are from the valence-band top, and states are counted down to −12 eV. A shell may have gaps between its marks, so its centre is a mean and needn't be a level. Weight in a distant band can pull a mark far out, and the centre too.", "The shares of the highest filled and the lowest empty state are means over any states that are degenerate with them. Those within 0.3 eV can differ, since a flatter band nearby can outweigh that state.", "The rest of the states lies in shells that aren't named, such as most elements' outer s, or in no orbital, as between the atoms. Most metals' empty p shells aren't projected on, so their neighbours' counts and shares take in part of that weight.", "The d shell of Y is wide enough to take in part of the neighbours' states, so its weight in the filled states can be too high.", "These states are calculated without spin–orbit coupling, which would split W 5d.", "The remaining notes are on the crystal's structure and ground state.", "A real form can lie above another if it is made at high pressure or temperature. DFT can also misrank two forms, as r²SCAN puts rutile above anatase, and hcp Co above bcc.", "In a wide-gap oxide of Ti, V, Nb, Ta, Mo or W, the gap in r²SCAN is typically 0 to 15% below the measured edge of absorption, by our tests."], "caution": "The crystal's structure or ground state is in some doubt; see the notes after the results.", "values": {"filled_shells": {"Y 4d": {"electrons_per_atom": 1.0, "centre_eV": -2.43, "lower_mark_eV": -3.8, "upper_mark_eV": -0.8}, "W 5d": {"electrons_per_atom": 3.1, "centre_eV": -3.21, "lower_mark_eV": -3.8, "upper_mark_eV": -2.7}, "O 2p": {"electrons_per_atom": 4.8, "centre_eV": -1.66, "lower_mark_eV": -3.6, "upper_mark_eV": -0.2}}, "shares_within_0.3_eV_of_the_valence_band_top_percent": {"O 2p": 98, "the rest": 1}, "shares_within_0.3_eV_of_the_conduction_band_bottom_percent": {"W 5d": 52, "Y 4d": 24, "O 2p": 21, "the rest": 3}, "shares_of_the_highest_filled_state_percent": {"O 2p": 99, "the rest": 1}, "shares_of_the_lowest_empty_state_percent": {"W 5d": 51, "Y 4d": 30, "O 2p": 17, "the rest": 2}}, "structure": {"cell": {"a": 14.047, "b": 10.052, "c": 10.158}, "sites": [["Y", "8d", 0.1178, 0.2508, 0.0319], ["W", "4c", 0, 0.5254, 0.25], ["W", "8d", 0.1431, 0.1083, 0.3842], ["O", "8d", 0.033, 0.1801, 0.431], ["O", "8d", 0.0613, 0.373, 0.8649], ["O", "8d", 0.0833, 0.423, 0.1665], ["O", "8d", 0.139, 0.0659, 0.9118], ["O", "8d", 0.1627, 0.1393, 0.2144], ["O", "8d", 0.2361, 0.1798, 0.4792]], "relaxed_in": "r²SCAN", "starting_structure": "a calculated one from the Materials Project"}, "ground_state": {"method": "r²SCAN", "program": "our DFT code", "energy_above_hull_meV_per_atom": 17, "magnetic_order": "none"}, "notes_on_the_results": {"notes": ["The remaining notes are on the crystal's structure and ground state.", "The crystal lies 17 meV per atom above another structure of this formula, one built by analogy in space group C2/c."]}, "run_times": {"this_property": ["Our DFT code, r²SCAN single point with density of states (68 atoms, 3×3×3 k-mesh, 144-point k-mesh for the density of states): 5.7 min on 16 vCPUs (AMD EPYC)."]}}